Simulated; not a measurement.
{"formula": "Y6Pt2Te3Se", "space_group": "C2/m", "property": "electric field gradients and quadrupole couplings", "method": {"name": "r²SCAN+rVV10", "program": "dft", "known_error": "In our tests on 74 crystals, 83 quadrupole couplings of various elements lay typically 10% from the measured ones, and within 25% four times in five, though small ones can be far off."}, "notes": ["The gradients are for atoms at rest. Vzz is the tensor's principal value of largest size. A site's number counts its element's sites in the structure's order.", "Spin–orbit coupling is left out, which can move the gradients at and beside Pt and Te. In our tests it moved some heavy elements' by next to nothing, and Bi's in Bi₂Se₃ by over half."], "caution": "Some of these results are doubtful; see the notes after them.", "structure": {"cell": {"a": 7.19, "b": 12.48, "c": 7.589, "beta": 108.34}, "sites": [["Y", "4i", 0.2236, 0, 0.2152], ["Y", "8j", 0.247, 0.326, 0.2169], ["Pt", "4g", 0, 0.1677, 0], ["Te", "2c", 0, 0, 0.5], ["Te", "4h", 0, 0.3391, 0.5], ["Se", "2b", 0, 0.5, 0]], "relaxed_in": "r²SCAN+rVV10", "starting_structure": "a calculated one from the Alexandria database"}, "values": {"sites": {"Y1": {"Vzz_1e21_V_per_m2": -3.04, "asymmetry": 0.8}, "Y2": {"Vzz_1e21_V_per_m2": -2.76, "asymmetry": 0.94}, "Pt": {"Vzz_1e21_V_per_m2": null}, "Te1": {"Vzz_1e21_V_per_m2": -7.2, "asymmetry": 0.81}, "Te2": {"Vzz_1e21_V_per_m2": 5.46, "asymmetry": 0.26}, "Se": {"Vzz_1e21_V_per_m2": 2.22, "asymmetry": 0.15, "Vzz_axis": "at 66° to its shortest bond (to Y)"}}}, "ground_state": {"method": "r²SCAN+rVV10", "program": "dft", "energy_above_hull_meV_per_atom": 29, "magnetic_order": "none"}, "notes_on_the_results": {"notes": ["In 10²¹ V/m², Vzz comes out as −7.57 (asymmetry 0.43) at Pt. That isn't given as a value, since it's what is left of large parts that cancel, on which our codes have disagreed.", "By Löwdin's projections, Se's p orbital along the axis of Vzz holds 1.60 electrons, and the two across it 1.58 each on average. These counts move charge from anions to cations, so they compare only between sites with like neighbours, and to about 0.03 electron. In our tests an imbalance of under 0.2 electron followed the gradient poorly.", "At Y1, Y2, Te1 and Te2, a coarser mesh of k-points may change the gradient by up to a quarter, or by 0.04 × 10²¹ V/m² where it is small.", "Where the asymmetry is near 1, Vzz's sign and axis say little.", "The remaining notes are on the crystal's structure and ground state.", "Spin–orbit coupling takes the ground state's density of states at the Fermi level from 0.50 to 0.40 per eV per atom."]}, "run_times": {"this_property": ["r²SCAN+rVV10 single point with electric field gradients, 2 runs (12 atoms): 12 s (294 k-points) and 44 s (648 k-points) on 16 vCPUs (AMD EPYC).", "r²SCAN+rVV10 single point (12 atoms, 294 k-points): 25 s on 16 vCPUs (AMD EPYC).", "Together these used 22 vCPU-minutes."]}}